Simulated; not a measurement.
{"formula": "Co5Pt2", "space_group": "C2/m", "property": "magnetic ground state among collinear orders", "method": {"name": "r²SCAN", "program": "dft", "known_error": "On metals of V to Ni other than oxides and halides in our tests, it told rightly whether a magnet has a net moment or is an antiferromagnet in 82 of 96, made strong magnets' net moments 14% too large on average, and gave moments to 13 of 22 that have no magnetic order. Its competing phases and elements may have used one too. Put on one zero, their energies agreed within 0.13 meV per atom in nine of ten, but about one magnetic run in fifty ended in another state."}, "notes": ["The moments are spins alone, and a site's is that within a sphere whose radius is about 0.4 of its atom's shortest bond.", "A label such as Co1 counts that element's sites, in the structure's order.", "The values with spin–orbit coupling rest on a further run, with no atom moved and the spins started along c. All the others leave it out.", "Moments that are too large can reverse the polarisation's sign, as they do in iron.", "r²SCAN puts the magnetic metals Cr, Fe and Co too low in energy beside many of their compounds, so one that has been made can seem unstable, most of all where that element is among its competing phases.", "In our tests r²SCAN made most magnetic metals' net moments too large, a few by over half. A weak moment can be several times too large, and even a large one may not be real."], "caution": "Some of these results are doubtful; see the notes after them.", "values": {"magnetic_order": "ferromagnetic", "kind_of_order_is_decided_in_this_method": true, "net_moment_μB_per_formula_unit": 10.31, "magnetisation_T": 1.4, "site_moments_μB": {"Co1": 1.99, "Co2": 2.07, "Co3": 2.06, "Pt": 0.37}, "spin_polarisation_at_fermi_level_percent": -66, "with_spin_orbit": {"sizes_of_spin_moments_μB": {"Co": 2.05, "Pt": 0.37}, "net_spin_moment_μB_per_formula_unit": 10.35}, "without_it_on_the_same_k_points": {"sizes_of_spin_moments_μB": {"Co": 2.06, "Pt": 0.38}, "net_spin_moment_μB_per_formula_unit": 10.41}, "list_of_orders": [{"order": "parallel spins", "energy_meV_per_magnetic_atom": 0}, {"order": "spins opposed in all of the Co2–Co2 pairs at 2.52 Å, none of the Co2–Co3 pairs at 2.56 Å, none of the Co1–Co3 pairs at 2.58 Å, none of the Co3–Co3 pairs at 2.60 Å and none at 3.65 Å", "energy_meV_per_magnetic_atom": 136}, {"order": "spins opposed in none of the Co2–Co2 pairs at 2.52 Å, none of the Co2–Co3 pairs at 2.56 Å, all of the Co1–Co3 pairs at 2.58 Å, none of the Co3–Co3 pairs at 2.60 Å and none at 3.65 Å", "energy_meV_per_magnetic_atom": 147}]}, "structure": {"cell": {"a": 8.197, "b": 3.654, "c": 5.804, "beta": 98.7}, "sites": [["Co", "2a", 0, 0, 0], ["Co", "4i", 0.1498, 0, 0.4258], ["Co", "4i", 0.2865, 0, 0.8563], ["Pt", "4i", 0.4278, 0, 0.2789]], "relaxed_in": "r²SCAN", "starting_structure": "a calculated one from the Alexandria database"}, "ground_state": {"method": "r²SCAN", "program": "dft", "energy_above_hull_meV_per_atom": 56}, "notes_on_the_results": {"notes": ["By their coarse meshes of k-points, the list's energies can be several meV off.", "The polarisation is averaged over about 0.1 eV, and is negative since it favours the minority spin.", "This is the lowest state found from 28 collinear starts. The list's distances and energies, per Co, are from rougher runs with fewer k-points, on the structure relaxed from parallel spins. With the two compared states relaxed and with the full k-points, the best other state lies 88 meV per Co higher. The list leaves out further states, from +155 up."]}}